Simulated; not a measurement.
{"formula": "La3Pd2Au", "space_group": "R-3c", "property": "plasma frequency and Fermi velocity", "method": {"name": "r²SCAN", "program": "The DFT code and BoltzTraP2 26.3.1", "known_error": "In our tests on 28 metals, its plasma frequencies missed the measured ones by 13% in the median and were mostly too high, most of all in the magnets Fe and FeSn, at 1.7 and 2.6 times the measured."}, "notes": ["BoltzTraP2 interpolated the bands from 489 irreducible k-points. The sums over the Fermi surface are at 300 K, without spin–orbit coupling. The plasma frequency is Drude's, unscreened. All electrons are taken to have one mean free path λ, which isn't calculated. Correlations that make electrons heavier are left out."], "values": {"plasma_frequency_eV": 2.61, "rms_fermi_velocity_1e5_m_per_s": 2.88, "resistivity_times_mean_free_path_1e-16_ohm_m2": 22.1, "lowest_plasma_frequency_eV": 2.28, "highest_plasma_frequency_eV": 3.17, "resistivity_times_mean_free_path_along_best_axis_1e-16_ohm_m2": 14.7, "resistivity_times_mean_free_path_along_worst_axis_1e-16_ohm_m2": 29.5}, "structure": {"cell": {"a": 7.707, "c": 19.823}, "sites": [["La", "18e", 0.2986, 0, 0.25], ["Pd", "12c", 0, 0, 0.1468], ["Au", "6b", 0, 0, 0]], "relaxed_in": "r²SCAN", "starting_structure": "a calculated one from the Alexandria database"}, "ground_state": {"method": "r²SCAN", "program": "dft", "energy_above_hull_meV_per_atom": 102, "magnetic_order": "none"}, "notes_on_the_results": {"notes": ["The plasma frequency is 2.28 eV in the ab plane and 3.17 along c, with a root mean square of 2.61. On their own k-mesh, these sums have 0.89 states per eV and atom at the Fermi level.", "The resistivity times λ is 29.5 × 10⁻¹⁶ Ω m² in the ab plane and 14.7 along c, with a harmonic mean of 22.1."]}, "run_times": {"this_property": ["r²SCAN single point with band energies (12 atoms, 5×5×5 k-mesh, bands at 32 k-points): 44 s on 4 vCPUs (Intel Xeon).", "r²SCAN single point with band energies, 6 runs (12 atoms, 5×5×5 k-mesh): from 29 s (bands at 80 k-points) to 70 s (bands at 489 k-points) on 16 vCPUs (Intel Xeon), summing to 5.0 min.", "BoltzTraP2, band interpolation and Boltzmann transport, 4 runs (12 atoms): from 2 s (8 bands, 80 irreducible k-points) to 4 s (8 bands, 489 irreducible k-points) on 4 vCPUs (AMD EPYC), summing to 12 s.", "Together these used 83 vCPU-minutes."]}}